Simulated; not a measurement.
{"formula": "Fr2NiMnF6", "space_group": "R3m", "property": "magnetic ordering temperature, exchange couplings and magnons", "method": {"name": "r²SCAN+U (U = 2.4 eV on Ni and 1.7 eV on Mn) fit to collinear orders' energies, with a classical Monte Carlo", "program": "The DFT code and UppASD 6.0.2", "known_error": "On oxides and fluorides with a U it was mostly too low, and came within a quarter of the measured ordering temperature for 7 of 9 in our first test but only 1 of 11 in a second, where it gave 0.1 to 2 times the measured one, and it was far too high for a ferromagnetic iodide."}, "notes": ["The couplings are from the energies of collinear orders, with the relaxed crystal held. 12 runs were made, in cells of up to 40 atoms. The k-meshes have 16 to 32 points.", "The Curie–Weiss temperature is much rougher than an ordering temperature, and can have the wrong sign where couplings compete.", "A coupling's neighbours are the number of such pairs that an atom of its first site has, on average.", "With a U the couplings and magnons may still be too strong. Classical spins order too low, which can hide that in the temperature.", "An element's sites are numbered as they come in the structure.", "The values leave out spin–orbit coupling.", "The remaining notes are on the crystal's structure and ground state.", "Nearly all the compounds of Fr from which the hull is built are copies of like elements' compounds, so a missing competing phase is likelier than usual.", "In our tests on five chlorides and bromides, the gap in r²SCAN with a U was up to 1.5 eV too narrow. We have tested no fluoride, whose gap may be several eV too narrow.", "r²SCAN+U can choose the wrong magnetic order, or give one to a crystal that really has none."], "values": {"curie_temperature_K": null, "mean_field_temperature_K": null, "curie_weiss_temperature_K": -56, "model_keeps_the_order": true, "magnon_bandwidth_meV": 21, "spin_wave_stiffness_meV_Å2": 80, "exchange_stiffness_pJ_per_m": 0.37, "mean_spins_with_what_they_induce_μB": {"Ni1": 2.0, "Ni2": 2.0, "Mn1": 5.0, "Mn2": 5.0}, "chief_couplings": [{"pair": "Ni1–Ni2", "distance_Å": 2.74, "neighbours": 1, "spins": "parallel", "J_meV": 2.66}, {"pair": "Ni2–Mn2", "distance_Å": 2.84, "neighbours": 1, "spins": "parallel", "J_meV": 3.03}, {"pair": "Ni1–Mn1", "distance_Å": 4.25, "neighbours": 3, "spins": "opposed", "J_meV": -6.07}, {"pair": "Mn1–Mn2", "distance_Å": 4.28, "neighbours": 3, "spins": "opposed", "J_meV": -3.71}, {"pair": "Ni1–Mn2", "distance_Å": 5.58, "neighbours": 1, "spins": "parallel", "J_meV": -0.03}, {"pair": "Ni1–Mn2", "distance_Å": 5.76, "neighbours": 3, "spins": "parallel", "J_meV": -0.13}, {"pair": "Ni2–Mn1", "distance_Å": 6.14, "neighbours": 3, "spins": "opposed", "J_meV": 0.01}]}, "structure": {"cell": {"a": 6.302, "c": 30.125}, "sites": [["Fr", "3a", 0, 0, 0], ["Fr", "3a", 0, 0, 0.1535], ["Fr", "3a", 0, 0, 0.4139], ["Fr", "3a", 0, 0, 0.57], ["Ni", "3a", 0, 0, 0.6927], ["Ni", "3a", 0, 0, 0.7836], ["Mn", "3a", 0, 0, 0.2862], ["Mn", "3a", 0, 0, 0.878], ["F", "9b", 0.1378, 0.8622, 0.739], ["F", "9b", 0.1699, 0.8301, 0.9121], ["F", "9b", 0.1713, 0.8287, 0.3246], ["F", "9b", 0.1929, 0.8071, 0.4933]], "relaxed_in": "r²SCAN+U (U = 2.4 eV on Ni and 1.7 eV on Mn)", "starting_structure": "a guess, made by putting other elements into another crystal's structure, with its cell estimated from like compounds, by learned potentials and a fit to DFT's volumes"}, "ground_state": {"method": "r²SCAN+U", "program": "dft", "energy_above_hull_meV_per_atom": 0, "magnetic_order": "ferrimagnetic"}, "notes_on_the_results": {"notes": ["They are fitted to E = −Σ J e·e over pairs of unit vectors, so a positive J favours parallel spins. There are 7 couplings, out to 6.1 Å, which take in those of longer bonds. The fit misses the energies by 0.00 meV per spin, where those energies span 18 meV per spin.", "All of one atom's couplings add up to: Ni1 +20.5, Ni2 +5.65, Mn1 +29.3, Mn2 +13.8 meV. In such a sum each counts as positive where it favours this order. In the model, parallel spins lie 15 meV per spin above this order, with the structure held.", "In the model this order is stable against every small turn, so no spiral, canting or other order lies lower.", "In a classical Monte Carlo (UppASD) it orders at 45 K, against 83 K in mean field. Near its ordering temperature its more weakly coupled spins have lost most of their order, which loosens the ties among the rest. So that temperature is from a second Monte Carlo, on a larger sample that is shaped for the stiffness left there. It is only an estimate, and may be the temperature at which the order spreads across one of that sample's layers. In a ferrimagnet the Curie–Weiss temperature describes only the susceptibility far above the transition, and says little about the transition itself. But the spins that order there have next to no net moment, which lies on others that would order lower, so that is no Curie temperature.", "The magnons are from linear spin-wave theory without anisotropy. Their stiffness is the geometric mean of three principal values that run from 57 to 94 meV Å².", "With the same couplings, quantum spins that all had one S would have mean-field and Curie–Weiss temperatures (S + 1)/S times as large as these classical ones. But the model's moments differ in size, and if the real spins do too, no such factor holds."]}, "run_times": {"this_property": ["r²SCAN+U single point, 8 runs (20 atoms, 32 k-points, spin-polarised): 83 s to 1.8 min each on 4 vCPUs (Intel Xeon), summing to 13 min.", "r²SCAN+U single point, 4 runs (40 atoms, 16 k-points, spin-polarised): 40 s to 3.5 min each on 16 vCPUs (Intel Xeon), summing to 5.8 min.", "UppASD, classical Heisenberg Monte Carlo temperature scan with the model's ground state and spin waves (4 spins and 15 couplings per cell, supercells of some thousands of spins): 18 s on 16 vCPUs (AMD EPYC).", "UppASD, classical Heisenberg Monte Carlo temperature scan on a larger sample (a supercell of some tens of thousands of spins): 94 s on 16 vCPUs (Intel Xeon).", "Together these used 2.9 vCPU-hours."]}}